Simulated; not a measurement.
{"formula": "Nd2Te3", "space_group": "Pnma", "property": "relaxed structure and ground state", "method": {"name": "BLYP", "program": "our DFT code", "in_general": "The crystal is relaxed with density functional theory in our DFT code, a plane-wave PAW code, using BLYP, a GGA functional, with spin. DFT starts from a learned potential's guess (PET-MAD or PET-OMat) where that lies near the starting structure, and from the starting structure too where the guess goes far. A few collinear magnetic orders are tried wherever a moment survives, and the relaxation keeps the starting symmetry unless such an order lowers it. All this is at 0 K, for perfectly ordered crystals, without zero-point energy, spin–orbit coupling, a Hubbard U or long-range dispersion forces.", "caveats": ["Holding 4f in the core can leave false steps in formation energy against La and Lu, which keep it in the valence. We haven't measured them in BLYP. A frozen 4f shell overstates the lanthanides' contraction. In our r²SCAN tests against measured cells, insulators' volumes were typically 2% too large with Pr or Nd and 1 to 2% too small with Dy to Tm, against 0.5% too large with Y, La or Lu.", "Spin–orbit coupling, which is left out, may narrow or close this gap. In our tests on 257 tellurides, pooled over methods from PBE and r²SCAN to hybrids and G₀W₀, it took 0.2 eV off the gap in the median, and up to 0.6.", "Our PAW files hold the 4f electrons of Nd in the core, as those of a trivalent ion, so its 4f moments and levels are left out unless a method treats that shell by name."]}, "notes": ["Nd is calculated as trivalent, with its 4f electrons held in the core, so their moment and levels are left out. Its PAW file is pslibrary's, regenerated by Quantum ESPRESSO 7.5's atomic code with an added f projector that was set by agreement with VASP.", "Holding 4f in the core can leave false steps in formation energy against La and Lu, which keep it in the valence. We haven't measured them in BLYP. A frozen 4f shell overstates the lanthanides' contraction. In our r²SCAN tests against measured cells, insulators' volumes were typically 2% too large with Pr or Nd and 1 to 2% too small with Dy to Tm, against 0.5% too large with Y, La or Lu."], "values": {"volume_Å3_per_atom": 35.41, "density_g_per_cm3": 6.3, "formation_energy_eV_per_atom": -1.484, "band_gap_eV": 0.27, "least_direct_gap_eV": 0.27, "magnetic_order_without_4f_moments": "none"}, "structure": {"cell": {"a": 12.562, "b": 4.521, "c": 12.471}, "sites": [["Nd", "4c", 0.0147, 0.25, 0.1874], ["Nd", "4c", 0.1937, 0.25, 0.5009], ["Te", "4c", 0.1184, 0.25, 0.9446], ["Te", "4c", 0.2752, 0.25, 0.1924], ["Te", "4c", 0.4561, 0.25, 0.8742]], "relaxed_in": "BLYP", "starting_structure": "a measured one from the Crystallography Open Database", "before_relaxation": {"space_group": "Pnma", "cell": {"a": 12.186, "b": 4.387, "c": 11.869}, "sites": [["Nd", "4c", 0.0153, 0.25, 0.1876], ["Nd", "4c", 0.196, 0.25, 0.4993], ["Te", "4c", 0.1196, 0.25, 0.9431], ["Te", "4c", 0.274, 0.25, 0.2], ["Te", "4c", 0.4562, 0.25, 0.8764]]}}, "measured": ["Measured at 153 K: a = 12.186 Å, b = 4.387 Å and c = 11.869 Å (Ijjaali and Ibers, Acta Crystallographica C, 2002; COD 2012921). The relaxed volume is 11.6% larger. In the measured cell, the relaxed fractional coordinates put every atom within 0.10 Å of its measured place."], "notes_on_the_results": {"notes": ["Relaxed Nd₂Te₃: space group Pnma, 20 atoms in the primitive cell, 35.41 Å³ per atom, 6.30 g/cm³", "Neighbours: Nd1 has 7 Te at 3.26 to 3.36 Å. Nd2 has 8 Te (7 at 3.31 to 3.37 and 1 at 3.98 Å). Te1 has 5 Nd (2 at 3.26, 1 at 3.30 and 2 at 3.34 Å). Te2 has 5 Nd (4 at 3.27 to 3.36 and 1 at 3.98 Å). Te3 has 5 Nd (2 at 3.27, 2 at 3.34 and 1 at 3.37 Å).", "Formation energy: −1.484 eV per atom, from double hcp Nd (space group P6_3/mmc) and trigonal Te (space group P3_121).", "Magnetism: no moments survive from a start with parallel spins. Nd's 4f moment is left out, since its 4f electrons are held in the core.", "Band gap (BLYP): 0.27 eV, direct, at Γ. Spin–orbit coupling, which is left out, may narrow or close this gap. In our tests on 257 tellurides, pooled over methods from PBE and r²SCAN to hybrids and G₀W₀, it took 0.2 eV off the gap in the median, and up to 0.6."]}, "run_times": {"this_calculation": ["The learned potential PET-OMat, first guess at the structure, which DFT may not use (20 atoms): 19 s on 4 vCPUs (Intel Xeon).", "Our DFT code, BLYP single point, 4 runs (20 atoms): from 18 s (20 k-points, light settings) to 43 s (20 k-points, spin-polarised) on 4 vCPUs, summing to 2.1 min.", "Our DFT code, BLYP relaxation, 3 runs (20 atoms): from 31 s (72 k-points, 2 steps) to 1.9 min (84 k-points, 7 steps) on 16 vCPUs, summing to 3.1 min.", "Our DFT code, BLYP single point with band energies (20 atoms, 32 k-points, bands at 66 k-points): 30 s on 16 vCPUs (AMD EPYC).", "Our DFT code, BLYP single point with band energies (20 atoms, 32 k-points, bands at 4 k-points): 24 s on 4 vCPUs (AMD EPYC).", "Together these used 68 vCPU-minutes."]}}